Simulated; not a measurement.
{"material": "Zn0.67Mg0.33O with Sn on 2.08% of the cation sites and compensating vacancies on 2.08% of the cation sites, stress-free", "series": ["Zn0.67Mg0.33O with 1 X on cation sites and 1 cation vacancy, in a cell of 48 formula units, stress-free: the element X changes", "Zn0.67Mg0.33O with n Sn on cation sites and n cation vacancies, in a cell of 48 formula units, stress-free: the number n changes"], "method": "Plane-wave PAW DFT in our DFT code, with static nuclei, in a neutral periodic cell of 48 formula units, Zn30Mg16SnO48. Structures were searched with the learned potential PET-MAD, which also proposed the steps, and relaxed on r²SCAN+rVV10's forces at the k-point (¼, ¼, ¼). Values in r²SCAN, PBEsol and LDA are each relaxed again in that functional, on its own lattice, and HSE06's are single points on the r²SCAN+rVV10 structures. Energies, gaps and charges are taken on four k-points that include Γ, after a search for lower electronic states, which also tries spin in the main method, and in the others if the gap is narrow. A gap is between the last filled and the first empty level there, a defect's included. The smooth cutoff is centred at 570 eV, or 510 eV in HSE06. The cell's size and c/a are free, and it keeps its hexagonal shape. The cations are in one fixed quasi-random arrangement. VASP 6.6.1 repeated the r²SCAN+rVV10 points at (¼, ¼, ¼) and 600 eV. Coordinations are Hoppe's effective ones, with their weighted bond lengths. The dopants' and vacancies' sites aren't searched again in the reversed state, so it can differ in energy. Uniform reversal is a climbing elastic band on which the columns of atoms along c are held in step. The atoms are otherwise free. A barrier is its top over the starting state. That top wasn't tested for a second unstable direction, so a lower way may lie beside it. The polarisation is half the charge that a reversal moves along c, by Berry phases. Those phases, and the images' and the reversed state's energies, are at (¼, ¼, ¼). The steepest slope is the field along c at which the band's own path would run downhill throughout. Nothing is relaxed in a field, so it only estimates the intrinsic coercive field. Real films switch by nuclei and moving walls, at lower fields. The free path holds no atoms, and its barrier depends on the cell's size. It was searched with PET-MAD, on which its way between the saddles rests. The other methods have only the saddle that is highest in the main one.", "known_errors": ["The checks against measurements give mean differences, for r²SCAN+rVV10 unless another method is named. Our marks were set beforehand. A value's is in brackets, and changes between compositions or stresses have to be within 50% of their size, with 80% going the right way.", "The polarisation, against the remanent one of AlScN, AlBN, AlYN, AlGdN, GaScN and ZnMgO films: 7% off on 15 values (mark 10%); the changes are 37% off; 6 of 6 go the right way. This met our marks.", "The steepest slope of a uniform reversal's energy against its polarisation, in stress-free cells, against alloy films' coercive fields: 4.0 times as large on 9 values (mark 50%). This missed our marks. In clamped AlScN it's 6 times. Films switch by nuclei and moving walls.", "That slope's relative changes, against those of coercive fields: the changes are 39% off; 12 of 14 go the right way. This met our marks.", "Barriers have no measured values. Other dopants weren't checked, nor the effects of vacancies.", "VASP's r²SCAN+rVV10 differs by 1% on 6 barriers (of 228 meV per formula unit on average).", "In undoped crystals, on 24 barriers (of 409 meV per formula unit on average), the differences from the RPA are 3% for r²SCAN+rVV10, 4% for r²SCAN, 8% for PBEsol, 4% for LDA and 2% for HSE06.", "The free path is searched twice, the second time harder, and the lower sound one is kept. ", "Our DFT code warns that the Berry phases' mesh is coarse, but 2×2×4 k-points changed 7 polarisations by 0.2% at most.", "Another quasi-random arrangement of the dopants changed 12 uniform barriers by 4% on average, and 19 meV per formula unit at most."], "starting_state": {"r²SCAN+rVV10": {"a_A": 3.265, "c_A": 5.086, "c_over_a": 1.558, "mean_u": 0.3946, "least_and_most_buckling_of_a_column_A": [0.04, 0.58], "volume_per_cation_site_A3": 23.47, "by_element": {"Zn": {"coordination": 4.0, "bond_A": 1.971, "bader_charge_e": 1.28}, "Mg": {"coordination": 3.9, "bond_A": 1.961, "bader_charge_e": 1.74}, "Sn": {"coordination": 4.9, "bond_A": 2.03, "bader_charge_e": 2.43}, "O": {"coordination": 3.9, "bond_A": 1.969, "bader_charge_e": -1.43}}}, "gap_eV": {"r²SCAN+rVV10": 1.62, "HSE06": 2.85}}, "uniform_reversal": {"by the layered hexagonal structure": {"motion": "Each buckled layer flattens, and buckles the other way.", "barrier_meV_per_formula_unit": {"r²SCAN+rVV10": 20.8, "r²SCAN": 28.1, "PBEsol": 28.8, "LDA": 25.8, "HSE06": 35.3, "r²SCAN+rVV10 in VASP": 20.8}, "polarisation_uC_per_cm2": {"r²SCAN+rVV10": 72.8, "r²SCAN": 73.8, "PBEsol": 74.0, "LDA": 75.2}, "steepest_slope_as_a_field_there_and_back_MV_per_cm": {"r²SCAN+rVV10": [4.3, 5.8], "r²SCAN": [6.0, 7.1], "PBEsol": [5.8, 7.1], "LDA": [5.1, 6.7]}, "reversed_state's_energy_meV_per_formula_unit": {"r²SCAN+rVV10": 2.2, "r²SCAN": 2.2, "PBEsol": 2.5, "LDA": 2.7}, "r²SCAN+rVV10": {"anions'_mean_travel_against_the_cations_A": 1.066, "effective_charge_of_an_anion_over_that_travel_e": -2.0, "images": {"charge_switched_uC_per_cm2": [0.0, 5.6, 12.6, 22.1, 34.8, 51.3, 72.8, 92.7, 108.7, 122.5, 132.7, 140.1, 145.6], "energy_meV_per_formula_unit": [0.0, 1.9, 6.3, 11.5, 15.2, 15.2, 12.2, 18.1, 20.9, 17.7, 10.7, 4.5, 2.2], "largest_force_left_eV_per_A": 0.03}}, "top": {"r²SCAN+rVV10": {"a_A": 3.381, "c_A": 4.595, "c_over_a": 1.359, "mean_u": 0.5458, "least_and_most_buckling_of_a_column_A": [-0.24, 0.06], "volume_per_cation_site_A3": 22.75, "by_element": {"Zn": {"coordination": 4.0, "bond_A": 1.989, "bader_charge_e": 1.29}, "Mg": {"coordination": 4.2, "bond_A": 1.998, "bader_charge_e": 1.74}, "Sn": {"coordination": 4.9, "bond_A": 2.009, "bader_charge_e": 2.46}, "O": {"coordination": 4.0, "bond_A": 1.993, "bader_charge_e": -1.44}}}, "gap_eV": {"r²SCAN+rVV10": 2.13, "HSE06": 3.42}}}}, "lowest_free_path_found": {"search": "PET-MAD relaxed 10 paths, towards 1 reversed state. The one that was kept, by its r²SCAN+rVV10 top, began as the route by the layered hexagonal structure, taken as a moving front. It has 2 high summits in PET-MAD, of which r²SCAN+rVV10 refined 1.", "barrier_meV_per_formula_unit": {"r²SCAN+rVV10": 19.5, "r²SCAN": 27.0, "PBEsol": 27.7, "LDA": 24.5, "HSE06": 34.8, "r²SCAN+rVV10 in VASP": 19.5}, "r²SCAN+rVV10": {"barrier_eV_per_cell": 0.94, "barrier_over_the_lowest_uniform_one": 0.94, "columns_at_the_top": {"under a fifth of the way": 0, "on their way": 23, "over four fifths of the way": 1}}, "top": {"r²SCAN+rVV10": {"a_A": 3.386, "c_A": 4.574, "c_over_a": 1.351, "mean_u": 0.5416, "least_and_most_buckling_of_a_column_A": [-0.24, 0.05], "volume_per_cation_site_A3": 22.71, "by_element": {"Zn": {"coordination": 4.0, "bond_A": 1.99, "bader_charge_e": 1.29}, "Mg": {"coordination": 4.3, "bond_A": 2.002, "bader_charge_e": 1.74}, "Sn": {"coordination": 4.9, "bond_A": 2.006, "bader_charge_e": 2.47}, "O": {"coordination": 4.1, "bond_A": 1.995, "bader_charge_e": -1.44}}}, "gap_eV": {"r²SCAN+rVV10": 2.15, "HSE06": 3.41}}}, "changes": {"from": "ZnO with Mg on 33.3% of the cation sites, stress-free", "the barrier to uniform reversal by the layered hexagonal structure, in meV per formula unit": {"r²SCAN+rVV10": -30.4, "r²SCAN": -31.7, "PBEsol": -30.5, "LDA": -30.6, "HSE06": -34.7, "methods_agree_on_the_sign": "yes"}, "the barrier on the lowest free path found, in meV per formula unit": {"r²SCAN+rVV10": -31.6, "r²SCAN": -32.8, "PBEsol": -31.6, "LDA": -31.8, "HSE06": -35.2, "methods_agree_on_the_sign": "yes", "note": "The two paths differ in kind, as only one has its rows in step at its top."}, "the polarisation that reverses by the layered hexagonal structure, in μC/cm²": {"r²SCAN+rVV10": -9.7, "r²SCAN": -8.4, "PBEsol": -8.6, "LDA": -9.7, "methods_agree_on_the_sign": "yes"}}, "r²SCAN+rVV10_structure_at_the_top_by_the_layered_hexagonal_structure": {"cell_A": [[10.143, 0.0, 0.0], [0.0, 11.713, 0.0], [0.0, 0.0, 9.19]], "fractional_positions": {"Zn": "0.0019 0.9998 0.9600; 0.1662 0.2543 0.9604; 0.9998 0.1659 0.2064; 0.9995 0.0008 0.4612; 0.1689 0.2453 0.4596; 0.9996 0.1699 0.7139; 0.1696 0.4118 0.6980; 0.1679 0.9181 0.2142; 0.9997 0.5008 0.4903; 0.1665 0.9221 0.7037; 0.3311 0.1657 0.2009; 0.4977 0.4223 0.1989; 0.4983 0.2518 0.4510; 0.3273 0.5003 0.9525; 0.5008 0.7478 0.9603; 0.4985 0.9147 0.2066; 0.4992 0.7515 0.4601; 0.5027 0.9153 0.7129; 0.8313 0.2532 0.9582; 0.6688 0.1676 0.2115; 0.6672 0.9971 0.4543; 0.8331 0.2458 0.4618; 0.6612 0.1662 0.7075; 0.8289 0.4140 0.7003; 0.6715 0.5022 0.9625; 0.8351 0.9191 0.2068; 0.6621 0.4980 0.4577; 0.8394 0.7487 0.5140; 0.6638 0.6643 0.7050; 0.8309 0.9231 0.7152", "Mg": "0.1694 0.4148 0.2214; 0.0005 0.4998 0.9350; 0.1597 0.7501 0.9292; 0.1663 0.7513 0.4923; 0.3303 0.9959 0.9571; 0.5019 0.2498 0.9685; 0.3361 0.0025 0.4625; 0.3369 0.1679 0.7180; 0.5028 0.4139 0.7206; 0.3348 0.6663 0.2084; 0.3387 0.4989 0.4652; 0.3369 0.6661 0.7087; 0.6677 0.0007 0.9667; 0.8320 0.4141 0.2190; 0.8329 0.7490 0.9503; 0.6639 0.6676 0.2179", "Sn": "0.0002 0.6672 0.2260", "O": "0.0003 0.0001 0.2362; 0.1671 0.2469 0.2346; 0.0008 0.1668 0.4891; 0.1689 0.4149 0.4709; 0.0005 0.0025 0.7357; 0.1684 0.2493 0.7367; 0.9994 0.1681 0.9821; 0.1639 0.4199 0.9986; 0.0001 0.4990 0.2445; 0.1701 0.7497 0.2508; 0.9975 0.6682 0.4527; 0.1679 0.9203 0.4783; 0.0002 0.4852 0.7233; 0.1780 0.7576 0.7189; 0.0030 0.6642 0.0024; 0.1652 0.9117 0.9907; 0.3352 0.0016 0.2376; 0.4974 0.2531 0.2217; 0.3369 0.1681 0.4946; 0.5021 0.4133 0.4981; 0.3350 0.0005 0.7342; 0.5016 0.2495 0.7491; 0.3320 0.1643 0.9762; 0.4981 0.4203 0.9729; 0.3352 0.5016 0.2440; 0.4975 0.7505 0.2352; 0.3355 0.6655 0.4865; 0.5016 0.9171 0.4869; 0.3327 0.4985 0.7256; 0.5015 0.7483 0.7362; 0.3263 0.6675 0.9825; 0.4986 0.9157 0.9836; 0.6660 0.9987 0.2268; 0.8354 0.2478 0.2389; 0.6630 0.1645 0.4794; 0.8308 0.4152 0.4729; 0.6646 0.0029 0.7455; 0.8288 0.2489 0.7323; 0.6690 0.1676 0.9906; 0.8375 0.4190 0.9968; 0.6648 0.4993 0.2342; 0.8325 0.7515 0.2175; 0.6695 0.6668 0.4741; 0.8335 0.9166 0.4863; 0.6689 0.5005 0.7369; 0.8210 0.7562 0.7335; 0.6668 0.6669 0.9972; 0.8355 0.9161 0.9842"}}, "run_times": ["one route's r²SCAN+rVV10 relaxations and elastic bands in our DFT code, with starts and steps from PET-MAD (95 atoms): 829 s on 8 vCPUs (AMD EPYC).", "a search for paths with PET-MAD, and its r²SCAN+rVV10 saddles in our DFT code, 2 runs (95 atoms): 2,160 to 6,653 s each on 16 vCPUs (AMD EPYC, Intel Xeon).", "r²SCAN+rVV10 single points in our DFT code, with a search for lower electronic states and Bader charges (95 atoms): 1,425 s on 8 vCPUs (Intel Xeon).", "the phases, bands and saddle relaxed again in r²SCAN, in our DFT code, with steps from PET-MAD (95 atoms): 897 s on 8 vCPUs (AMD EPYC).", "r²SCAN single points in our DFT code, with a search for lower electronic states (95 atoms): 108 s on 8 vCPUs (AMD EPYC).", "the phases, bands and saddle relaxed again in PBEsol, in our DFT code, with steps from PET-MAD (95 atoms): 690 s on 8 vCPUs (AMD EPYC).", "PBEsol single points in our DFT code, with a search for lower electronic states (95 atoms): 212 s on 8 vCPUs (Intel Xeon).", "the phases, bands and saddle relaxed again in LDA, in our DFT code, with steps from PET-MAD (95 atoms): 667 s on 8 vCPUs (AMD EPYC).", "LDA single points in our DFT code, with a search for lower electronic states (95 atoms): 154 s on 8 vCPUs (AMD EPYC).", "HSE06 single points in our DFT code, with a search for lower electronic states (95 atoms): 42 s on one H100.", "r²SCAN+rVV10 single points in our DFT code, with a search for lower electronic states and Berry phases (95 atoms): 504 s on 8 vCPUs (Intel Xeon).", "r²SCAN single points in our DFT code, with a search for lower electronic states and Berry phases (95 atoms): 148 s on 8 vCPUs (AMD EPYC).", "PBEsol single points in our DFT code, with a search for lower electronic states and Berry phases (95 atoms): 199 s on 8 vCPUs (Intel Xeon).", "LDA single points in our DFT code, with a search for lower electronic states and Berry phases (95 atoms): 108 s on 8 vCPUs (AMD EPYC)."]}